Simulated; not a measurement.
{"formula": "Sc6C2O", "space_group": "Pnnm", "property": "magnetic ground state among collinear orders", "method": {"name": "r²SCAN", "program": "dft", "known_error": "On metals with no moment on V to Ni or in an f shell in our tests, it told rightly whether a magnet has a net moment or is an antiferromagnet in 4 of 7, gave moments to 7 of 18 that have no magnetic order, and made weak magnets' moments several times too large. Its competing phases and elements may have used any of our builds. Put on one zero, their energies agreed within 0.13 meV per atom in nine of ten, but about one magnetic run in fifty ended in another state."}, "notes": ["The moments are spins alone, and a site's is that within a sphere whose radius is about 0.4 of its atom's shortest bond.", "A label such as Sc1 counts that element's sites, in the structure's order.", "The polarisation is averaged over about 0.1 eV."], "caution": "Some of these results are doubtful; see the notes after them.", "values": {"magnetic_order": "ferromagnetic", "kind_of_order_is_decided_in_this_method": false, "net_moment_μB_per_formula_unit": 2.15, "magnetisation_T": 0.17, "site_moments_μB": {"Sc1": 0.15, "Sc2": 0.14, "C": -0.08}, "spin_polarisation_at_fermi_level_percent": 36, "list_of_orders": [{"order": "parallel spins", "energy_meV_per_magnetic_atom": 0}, {"order": "spins opposed in half of the Sc2–Sc2 pairs at 3.26 Å and all at 3.33 Å", "energy_meV_per_magnetic_atom": 2.0}, {"order": "spins opposed in half of the Sc2–Sc2 pairs at 3.26 Å and none at 3.33 Å", "energy_meV_per_magnetic_atom": 2.1}, {"order": "spins opposed in all of the Sc2–Sc2 pairs at 3.26 Å and none at 3.33 Å", "energy_meV_per_magnetic_atom": 6.5}]}, "structure": {"cell": {"a": 5.407, "b": 5.612, "c": 9.73}, "sites": [["Sc", "4g", 0.227, 0.1622, 0], ["Sc", "8h", 0.2452, 0.6666, 0.1644], ["C", "4e", 0, 0, 0.1744], ["O", "2c", 0, 0.5, 0]], "relaxed_in": "r²SCAN", "starting_structure": "a calculated one from the Alexandria database"}, "ground_state": {"method": "r²SCAN", "program": "dft", "energy_above_hull_meV_per_atom": 87}, "notes_on_the_results": {"notes": ["By their coarse meshes of k-points, the list's energies can be several meV off.", "Another structure of this formula, one from Alexandria in space group C2/m, lies 57 meV per atom below the crystal.", "The magnetic order is undecided, since the lowest states are too close to rank with confidence. One of them has opposed spins and no net moment, and the values are for another. The pairs that O bridges at over 140° are Sc–O–Sc at 4.52 Å (180°) and 4.56 Å (180°). DFT often gives a metal weak moments that the real one lacks, so this one's may not be real.", "This is the lowest state found from 13 collinear starts. The list's distances and energies, per Sc, are from rougher runs with fewer k-points, on the structure relaxed from parallel spins. With the two compared states relaxed and with the full k-points, the best other state lies 1.3 meV per Sc higher. The list leaves out the state without moments, which lies at +23.", "The minority spin has a gap of 0.05 eV, with the Fermi level within 0.05 eV of its lower edge."]}}